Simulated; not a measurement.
{"formula": "Ba3Ca2(PO4)3F", "space_group": "P6_3/m", "property": "relaxed structure and formation energy", "method": {"name": "r²SCAN", "program": "dft", "known_error": "On oxides and halides in our tests, it missed measured formation enthalpies by 0.07 eV per atom and volumes by 1% on average. Its competing phases and elements may have used any of our builds. Put on one zero, their energies agreed within 0.13 meV per atom in nine of ten, but about one magnetic run in fifty ended in another state."}, "notes": ["A learned potential took the relaxation's first steps, and DFT finished it. No distortion of lower symmetry was looked for, except any that an order of spins or orbitals brings, so the crystal may be unstable against one.", "The hull is built from a list of measured and predicted phases of these elements, in the same method. Most of those were relaxed by a learned potential and then loosely by DFT, which in a few left the potential's cell as it was.", "A label such as O1 counts that element's sites, in the structure's order.", "Our list of phases has no other structure of this formula, so none was compared.", "The gap in r²SCAN is typically 20 to 30% too narrow, by our tests."], "values": {"formation_energy_eV_per_atom": -3.213, "energy_above_hull_meV_per_atom": 28, "cohesive_energy_eV_per_atom": 5.85, "band_gap_eV": 5.9, "gap_is_direct": true, "least_direct_gap_eV": 5.9, "density_g_per_cm3": 4.24, "volume_Å3_per_atom": 14.86, "magnetic_order": "none", "dimensions_of_bonding": 3, "is_polar": false, "nearest_neighbours_Å": {"P–O": 1.54, "Ca–O": 2.45, "Ba–F": 2.5}, "neighbours": {"Ba": "1 F at 2.50 Å and 7 O at 2.58 to 3.13 Å [2 more O at 3.38 Å]", "Ca": "9 O (3 at 2.45, 3 at 2.57 and 3 at 2.93 Å)", "P": "4 O (2 at 1.54, 1 at 1.55 and 1 at 1.56 Å)", "O1": "1 P at 1.56 Å, 2 Ca at 2.57 Å and 2 Ba at 3.07 and 3.13 Å", "O2": "1 P at 1.55 Å, 2 Ca at 2.45 Å and 1 Ba at 2.63 Å", "O3": "1 P at 1.54 Å, 2 Ba at 2.58 and 2.91 Å and 1 Ca at 2.93 Å", "F": "3 Ba at 2.50 Å"}, "shortest_distances_of_other_pairs_Å": {"Ca–P": 3.28, "Ba–P": 3.43, "Ca–Ca": 3.65}, "lowest_mixture_of_other_formulas": [{"formula": "Ba5(PO4)3F", "space_group": "P6_3/m", "share_of_atoms": 0.6, "formation_energy_eV_per_atom": -3.229, "structure_is_from": "the Materials Project"}, {"formula": "Ca5(PO4)3F", "space_group": "P6_3/m", "share_of_atoms": 0.4, "formation_energy_eV_per_atom": -3.257, "structure_is_from": "the Materials Project"}], "energy_above_that_mixture_meV_per_atom": 28}, "structure": {"cell": {"a": 9.851, "c": 7.427}, "sites": [["Ba", "6h", 0.0263, 0.2655, 0.25], ["Ca", "4f", "1/3", "2/3", 0.5043], ["P", "6h", 0.4178, 0.3827, 0.25], ["O", "6h", 0.1399, 0.6247, 0.25], ["O", "6h", 0.5465, 0.1443, 0.25], ["O", "12i", 0.0732, 0.3514, 0.5825], ["F", "2a", 0, 0, 0.25]], "relaxed_in": "r²SCAN", "before_relaxation": {"source": "a calculated one from the Open Quantum Materials Database", "space_group": "P6_3/m", "cell": {"a": 9.797, "c": 7.391}, "sites": [["Ba", "6h", 0.0281, 0.266, 0.25], ["Ca", "4f", "1/3", "2/3", 0.5032], ["P", "6h", 0.4175, 0.3817, 0.25], ["O", "6h", 0.1414, 0.6266, 0.25], ["O", "6h", 0.5459, 0.1452, 0.25], ["O", "12i", 0.0752, 0.3505, 0.5816], ["F", "2a", 0, 0, 0.25]]}}, "notes_on_the_results": {"notes": ["Through its 7 O and 1 F, Ba shares faces with 2 Ca, edges with 2 Ca and 2 P, and corners with 8 Ba and 3 P. Through its 9 O, Ca shares faces with 3 Ba and 2 Ca, edges with 3 Ba and 3 P, and corners with 3 P. Through its 4 O, P shares edges with 2 Ba and 2 Ca, and corners with 3 Ba and 2 Ca.", "The formation energy is relative to bcc Ba, fcc Ca, black P (measured enthalpies usually start from red P or else from white P, which lies higher), O₂ molecules and F₂ molecules.", "No moments survive from a start with parallel spins.", "The band gap is direct, at Γ. The valence bands are as high at M, to within 0.01 eV."]}, "run_times": {"relaxation_and_ground_state": ["The learned potential PET-MAD, first guess at the structure, which DFT may not use (42 atoms): 16 s on 4 vCPUs (AMD EPYC).", "r²SCAN single point, 2 runs (42 atoms): 12 s (80 k-points) and 13 s (3×3×3 k-mesh, spin-polarised) on 16 vCPUs (AMD EPYC).", "r²SCAN relaxation (42 atoms, 3×3×3 k-mesh, 5 steps): 13 s on 16 vCPUs (AMD EPYC).", "r²SCAN single point with band energies, 2 runs (42 atoms, 3×3×3 k-mesh): 16 s (bands at 17 k-points) and 28 s (bands at 48 k-points) on 16 vCPUs (AMD EPYC).", "Together these used 23 vCPU-minutes."]}}